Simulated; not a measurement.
{"formula": "Cu2ZrSe2S", "space_group": "C2/m", "property": "band gap", "method": {"name": "HSE06, without phonons or spin–orbit coupling, but for the values that name the coupling", "program": "dft", "known_error": "In our tests on nine compounds of Cu with an early transition metal, HSE06 was usually too wide, by 0.3 eV on average, and in two such oxides of Ag it was within 0.25."}, "notes": ["Coordinates of k are in the reciprocal axes of the conventional cell."], "caution": "The crystal's structure or ground state is in some doubt; see the notes after the results.", "structure": {"cell": {"a": 19.306, "b": 3.839, "c": 6.833, "beta": 99.41}, "sites": [["Cu", "4i", 0.0487, 0, 0.1611], ["Cu", "4i", 0.2916, 0, 0.5632], ["Zr", "4i", 0.3537, 0, 0.9669], ["Se", "4i", 0.078, 0, 0.8173], ["Se", "4i", 0.2463, 0, 0.2172], ["S", "4i", 0.4096, 0, 0.6732]], "relaxed_in": "r²SCAN", "starting_structure": "a calculated one from the Open Quantum Materials Database"}, "values": {"band_gap_eV": 1.1, "gap_type": "indirect", "valence_top_at": "Γ", "conduction_bottom_at": "zone-boundary point k = (0, 0, 0.5)", "least_direct_gap_eV": 1.44, "least_direct_gap_at": "zone-boundary point k = (1, 0, 0)", "band_gap_with_spin_orbit_eV": 1.08}, "ground_state": {"method": "r²SCAN", "program": "dft", "energy_above_hull_meV_per_atom": 9, "band_gap_eV": 0.59, "magnetic_order": "none"}, "notes_on_the_results": {"notes": ["The gap with spin–orbit coupling is HSE06's, less the 0.02 eV that the coupling takes from the gap in r²SCAN on this structure.", "The remaining notes are on the crystal's structure and ground state.", "The crystal lies 9 meV per atom above another structure of this formula, one from OQMD in space group C2/m too but with its atoms arranged differently."]}, "run_times": {"this_property": ["HSE06 single point with band energies (12 atoms, 80 k-points, bands at 4 k-points): 38 s on 16 vCPUs (AMD EPYC).", "r²SCAN+SOC single point with band energies (12 atoms, 64 k-points, with a search for the band edges over many further k-points): 23 s on 16 vCPUs (AMD EPYC).", "Together these used 16 vCPU-minutes.", "Of these, the runs added for a study of the band edges with spin–orbit coupling (methods run: r²SCAN+SOC) used 6.1 vCPU-minutes.", "A calculation may also rest on runs that weren't added for it."]}}